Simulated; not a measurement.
{"formula": "Ag3Te", "space_group": "I4/mmm", "property": "Bader charges", "method": {"name": "r²SCAN, with Bader's analysis of the density", "program": "our DFT code", "known_error": "In our tests on over 100 crystals, our DFT code's and VASP's mean charges of an element differed by 0.01 e in the median, and by about 0.3 e at most, in perchlorates, where our DFT code's match a calculation with all the electrons."}, "notes": ["A Bader charge is not an oxidation state: in a salt it's usually smaller, and in an alloy it also counts how the atoms share the space.", "Our own script averages the atoms' charges, and gives any maximum of the density on a bond between two like atoms of a non-metal or metalloid to those atoms.", "Electrons between the atoms, as in an electride, count as an atom's unless the density has a maximum there.", "The values leave out spin–orbit coupling."], "structure": {"cell": {"a": 4.353, "c": 17.464}, "sites": [["Ag", "4c", 0, 0.5, 0], ["Ag", "4d", 0, 0.5, 0.25], ["Ag", "4e", 0, 0, 0.1072], ["Te", "4e", 0, 0, 0.3639]], "relaxed_in": "r²SCAN", "starting_structure": "a calculated one from the Alexandria database"}, "values": {"mean_charges_e": {"Ag": 0.11, "Te": -0.34}, "mean_basin_volumes_Å3": {"Ag": 18.7, "Te": 26.6}}, "ground_state": {"method": "r²SCAN", "program": "our DFT code", "energy_above_hull_meV_per_atom": 105, "magnetic_order": "none"}, "run_times": {"this_property": ["Our DFT code, r²SCAN single point with Bader charges (8 atoms, 512 k-points): 36 s on 4 vCPUs (Intel Xeon)."]}}